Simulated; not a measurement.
{"formula": "FrBiCdCl6", "space_group": "P312", "property": "orbital make-up of the electronic states", "method": {"name": "r²SCAN+rVV10, with Löwdin's projections of the states", "program": "our DFT code", "known_error": "In our tests on 61 crystals, our DFT code and VASP agreed within 0.05 eV on a centre and 1 point on a share nine times in ten, but another choice of orbitals often changes a share by 10 to 60% of itself, and typically moves a centre by 0.1 eV, or by 0.3 for an early metal's d and 0.7 for a metal's p."}, "notes": ["Our DFT code projects the states on free atoms' orbitals, made orthogonal by Löwdin's method, and our own script averages over energy, so counts and shares are approximate.", "A shell's centre is the mean energy of the middle 80% of its filled states, over all its element's atoms, and its marks are the means around their 10% and 90% points. Its count includes its share of the bonds, so a formally empty shell has one too.", "In our tests against measurement (in arXiv:1505.05245 and arXiv:2007.11150), r²SCAN put the d states of Zn and Cd 1.6 to 3.2 eV too high.", "Energies are from the valence-band top, and states are counted down to −17 eV. A shell may have gaps between its marks, so its centre is a mean and needn't be a level. Weight in a distant band can pull a mark far out, and the centre too.", "The shares of the highest filled and the lowest empty state are means over any states that are degenerate with them. Those within 0.3 eV can differ, since a flatter band nearby can outweigh that state.", "The rest of the states lies in shells that aren't named, such as most elements' outer s, or in no orbital, as between the atoms. Most metals' empty p shells aren't projected on, so their neighbours' counts and shares take in part of that weight.", "These states are calculated without spin–orbit coupling, which would split Bi 6p.", "The remaining notes are on the crystal's structure and ground state.", "Nearly all the compounds of Fr from which the hull is built are copies of like elements' compounds, so a missing competing phase is likelier than usual.", "Without spin–orbit coupling, the gap in r²SCAN+rVV10 of a compound of Pb, Bi or Po can be far wider than the real one, as it is in PbTe and Bi₂Te₃.", "With spin–orbit coupling a gap in r²SCAN+rVV10 is usually too narrow, so it needn't be nearer the real one than the gap without."], "values": {"filled_shells": {"Bi 6s": {"electrons_per_atom": 2.0, "centre_eV": -8.6, "lower_mark_eV": -12.6, "upper_mark_eV": -1.0}, "Bi 6p": {"electrons_per_atom": 1.8, "centre_eV": null, "lower_mark_eV": null, "upper_mark_eV": -2.6}, "Cd 4d": {"electrons_per_atom": 10.0, "centre_eV": -6.63, "lower_mark_eV": -6.7, "upper_mark_eV": -6.2}, "Cl 3p": {"electrons_per_atom": 5.6, "centre_eV": -1.5, "lower_mark_eV": -3.3, "upper_mark_eV": -0.5}}, "shares_within_0.3_eV_of_the_valence_band_top_percent": {"Cl 3p": 84, "Bi 6s": 15, "the rest": 1}, "shares_within_0.3_eV_of_the_conduction_band_bottom_percent": {"Bi 6p": 61, "Cl 3p": 22, "the rest": 16}, "shares_of_the_highest_filled_state_percent": {"Cl 3p": 84, "Bi 6s": 15, "the rest": 1}, "shares_of_the_lowest_empty_state_percent": {"Bi 6p": 58, "Cl 3p": 19, "the rest": 23}}, "structure": {"cell": {"a": 6.946, "c": 7.792}, "sites": [["Fr", "1a", 0, 0, 0], ["Bi", "1d", "1/3", "2/3", 0.5], ["Cd", "1f", "2/3", "1/3", 0.5], ["Cl", "6l", 0.3796, 0.0094, 0.6985]], "relaxed_in": "r²SCAN+rVV10", "starting_structure": "a guess, made by putting other elements into another crystal's structure, with its cell estimated from like compounds, by learned potentials and a fit to DFT's volumes"}, "ground_state": {"method": "r²SCAN+rVV10", "program": "our DFT code", "energy_above_hull_meV_per_atom": 40, "magnetic_order": "none"}, "notes_on_the_results": {"notes": ["Part of Bi 6p lies far down, among the s bands, which pull its lower mark down to −13.9 eV, and can pull its centre too, which comes out at −4.43 eV, so neither is given as a value."]}, "run_times": {"this_property": ["Our DFT code, r²SCAN+rVV10 single point with density of states (9 atoms, 4×4×4 k-mesh, 567-point k-mesh for the density of states): 31 s on 16 vCPUs (Intel Xeon)."]}}